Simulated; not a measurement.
{"formula": "Ca2(CN2)I2", "space_group": "C2/m", "property": "orbital make-up of the electronic states", "method": {"name": "r²SCAN+rVV10, with Löwdin's projections of the states", "program": "our DFT code", "known_error": "In our tests on 61 crystals, our DFT code and VASP agreed within 0.05 eV on a centre and 1 point on a share nine times in ten, but another choice of orbitals often changes a share by 10 to 60% of itself, and typically moves a centre by 0.1 eV, or by 0.3 for an early metal's d and 0.7 for a metal's p."}, "notes": ["Our DFT code projects the states on free atoms' orbitals, made orthogonal by Löwdin's method, and our own script averages over energy, so counts and shares are approximate.", "A shell's centre is the mean energy of the middle 80% of its filled states, over all its element's atoms, and its marks are the means around their 10% and 90% points. Its count includes its share of the bonds, so a formally empty shell has one too.", "What a shell has below the lowest energy that is counted, as in the 2s bands of N, O and F, is left out, so its count can be short.", "Energies are from the valence-band top, and states are counted down to −12 eV. A shell may have gaps between its marks, so its centre is a mean and needn't be a level. Weight in a distant band can pull a mark far out, and the centre too.", "The shares of the highest filled and the lowest empty state are means over any states that are degenerate with them. Those within 0.3 eV can differ, since a flatter band nearby can outweigh that state.", "The rest of the states lies in shells that aren't named, such as most elements' outer s, or in no orbital, as between the atoms. At the lowest empty state it is so large that the named shells are a poor description. Most metals' empty p shells aren't projected on, so their neighbours' counts and shares take in part of that weight.", "The empty d shell of Ca is projected on for the shares, and not for the counts.", "The d shell of Ca is wide enough to take in part of the neighbours' states, so its weight in the filled states can be too high.", "These states are calculated without spin–orbit coupling, which would split I 5p.", "The remaining notes are on the crystal's structure and ground state.", "The gap in r²SCAN+rVV10 is typically 20 to 30% too narrow, by our tests.", "With spin–orbit coupling a gap in r²SCAN+rVV10 is usually too narrow, so it needn't be nearer the real one than the gap without."], "values": {"filled_shells": {"C 2p": {"electrons_per_atom": 1.9, "centre_eV": -5.06, "lower_mark_eV": -5.3, "upper_mark_eV": -4.7}, "N 2p": {"electrons_per_atom": 4.1, "centre_eV": -3.33, "lower_mark_eV": -5.8, "upper_mark_eV": -0.9}, "I 5p": {"electrons_per_atom": 5.7, "centre_eV": -1.25, "lower_mark_eV": -2.1, "upper_mark_eV": -0.5}}, "shares_within_0.3_eV_of_the_valence_band_top_percent": {"I 5p": 92, "Ca 3d": 5, "N 2p": 2, "the rest": 1}, "shares_within_0.3_eV_of_the_conduction_band_bottom_percent": {"Ca 3d": 68, "C 2p": 9, "N 2p": 5, "I 5p": 2, "the rest": 16}, "shares_of_the_highest_filled_state_percent": {"I 5p": 92, "N 2p": 5, "Ca 3d": 2, "the rest": 1}, "shares_of_the_lowest_empty_state_percent": {"Ca 3d": 44, "C 2p": 8, "N 2p": 4, "the rest": 43}}, "structure": {"cell": {"a": 9.264, "b": 4.097, "c": 9.392, "beta": 95.88}, "sites": [["Ca", "4i", 0.3102, 0, 0.1622], ["C", "2a", 0, 0, 0], ["N", "4i", 0.1226, 0, 0.9613], ["I", "4i", 0.373, 0, 0.675]], "relaxed_in": "r²SCAN+rVV10", "starting_structure": "a calculated one, made by putting other elements into a structure from the Materials Project or the Crystallography Open Database and relaxing it with the learned potential PET-OMat"}, "ground_state": {"method": "r²SCAN+rVV10", "program": "our DFT code", "energy_above_hull_meV_per_atom": 12, "magnetic_order": "none"}, "run_times": {"this_property": ["Our DFT code, r²SCAN+rVV10 single point with density of states, 2 runs (7 atoms, 147 k-points, 1,350-point k-mesh for the density of states): 27 to 32 s each on 16 vCPUs (Intel Xeon).", "Of these, the runs added for the analysis of the shells (methods run: r²SCAN+rVV10) used 7.2 vCPU-minutes.", "Of these, the runs added for the analysis of the band edges (methods run: r²SCAN+rVV10) used 8.5 vCPU-minutes.", "A calculation may also rest on runs that weren't added for it."]}}